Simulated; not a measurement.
{"formula": "VNi4Al5", "space_group": "P4/mmm", "property": "magnetic moments under pressure", "method": {"name": "r²SCAN, from cells of slightly less and more volume with the shape and atoms relaxed, at 0 K", "program": "dft", "known_error": "In our tests of r²SCAN on three strongly magnetic metals, the net moment's fall with pressure was within 12% of the measured one in two of them, but three times too small in YFe₂, and in 29 crystals whose d ln m/d ln V was 1 or more, another meta-GGA found no magnetic order in half, and typically differed by a factor of two in the rest."}, "caution": "The crystal's structure or ground state is in some doubt; see the notes after the results.", "structure": {"cell": {"a": 2.818, "c": 15.51}, "sites": [["V", "1a", 0, 0, 0], ["Ni", "2g", 0, 0, 0.2166], ["Ni", "2g", 0, 0, 0.4059], ["Al", "1d", 0.5, 0.5, 0.5], ["Al", "2h", 0.5, 0.5, 0.1229], ["Al", "2h", 0.5, 0.5, 0.3112]], "relaxed_in": "r²SCAN", "starting_structure": "a calculated one from the Alexandria database"}, "values": {"log_moment_slope_with_log_volume": 4.92, "hydrostatic_bulk_modulus_GPa": 151}, "ground_state": {"method": "r²SCAN", "program": "dft", "energy_above_hull_meV_per_atom": 17, "magnetic_order": "antiferromagnetic"}, "notes_on_the_results": {"notes": ["With 2% less and more volume (steps of 0.02 in ln V), and the shape and atoms relaxed, in the same magnetic order, the pressure changes by +3.15 and −2.90 GPa, which is a bulk modulus of 151 GPa. Each 1% of volume changes a by 0.31% and c by 0.38%.", "The integral of the spin density's size, which is 0.24 μB per atom, changes by −10.75% when squeezed and by +8.92% when stretched, so d ln m/d ln V is 4.92.", "The remaining notes are on the crystal's structure and ground state.", "Only some starts reach its moments, and DFT often gives such a metal moments that the real one lacks, so this one's may not be real.", "Against the structure on which the magnetic orders were first compared, the lowest one's relaxation strains the crystal by up to 1.1% and shifts atoms by up to 0.04 Å."]}, "run_times": {"this_property": ["r²SCAN relaxation in a fixed cell, 7 runs (20 atoms, 400 k-points, spin-polarised): from 22 s to 39 s (both of those: 3 steps) on 16 vCPUs, summing to 3.8 min."]}}